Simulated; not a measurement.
{"formula": "Tl3Pb2UTe6", "space_group": "C2/m", "property": "Bader charges", "method": {"name": "r²SCAN+rVV10, with Bader's analysis of the density", "program": "our DFT code", "known_error": "In our tests on over 100 crystals, our DFT code's and VASP's mean charges of an element differed by 0.01 e in the median, and by about 0.3 e at most, in perchlorates, where our DFT code's match a calculation with all the electrons."}, "notes": ["A Bader charge is not an oxidation state: in a salt it's usually smaller, and in an alloy it also counts how the atoms share the space.", "Our own script averages the atoms' charges, and gives any maximum of the density on a bond between two like atoms of a non-metal or metalloid to those atoms.", "The values leave out spin–orbit coupling.", "The remaining notes are on the crystal's structure and ground state.", "A partly filled 5f shell has several states in r²SCAN, and a calculation can end in one that is up to 0.1 eV per atom above the lowest, with another gap and another ranking of the magnetic orders.", "The ground state's moments on uranium are the spins alone, without the orbital moments that spin–orbit coupling brings. The real moments on uranium, and their order, may be quite different, or they may vanish.", "With moments on an open 5f shell, the gap in r²SCAN+rVV10 was typically one to two thirds of HSE06's in our tests, both without spin–orbit coupling, which may narrow them.", "r²SCAN+rVV10 can choose the wrong magnetic order, or give one to a crystal that really has none."], "caution": "The crystal's structure or ground state is in some doubt; see the notes after the results.", "structure": {"cell": {"a": 7.933, "b": 13.613, "c": 8.252, "beta": 108.35}, "sites": [["Tl", "2a", 0, 0, 0], ["Tl", "4g", 0, 0.3269, 0], ["Pb", "4h", 0, 0.1652, 0.5], ["U", "2d", 0, 0.5, 0.5], ["Te", "4i", 0.2678, 0, 0.7299], ["Te", "8j", 0.2283, 0.3441, 0.7198]], "relaxed_in": "r²SCAN+rVV10", "starting_structure": "a calculated one from the Alexandria database"}, "values": {"mean_charges_e": {"Tl": 0.47, "Pb": 0.77, "U": 1.72, "Te": -0.78}, "mean_basin_volumes_Å3": {"Tl": 32.1, "Pb": 27.7, "U": 22.5, "Te": 41.5}}, "ground_state": {"method": "r²SCAN+rVV10", "program": "our DFT code", "energy_above_hull_meV_per_atom": 0, "magnetic_order": "antiferromagnetic"}, "notes_on_the_results": {"notes": ["The remaining notes are on the crystal's structure and ground state.", "The ground state's band edges weren't searched for again with spin–orbit coupling, so its gap with that may be too wide."]}, "run_times": {"this_property": ["Our DFT code, r²SCAN+rVV10 single point with Bader charges (24 atoms, 50 k-points, spin-polarised): 3.9 min on 16 vCPUs (Intel Xeon)."]}}